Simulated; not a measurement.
{"title": "First ligand exchange, on hydroxylated β-Ga₂O₃(010), with 5.8 terminal OH and 5.8 bridging OH per nm²: Ti(OiPr)₄ binds at O–H and loses OiPr as iPrOH", "sort": "first ligand exchange", "process": "Steps of this sort occur in a precursor's half-cycle of atomic layer deposition. These molecules and this surface are one of many combinations that were calculated for comparison, and need not be a working process.", "equation": "O–H* + Ti(OiPr)₄ → O–Ti(OiPr)₃* + iPrOH", "notation": "A star marks what is bound to the surface. OiPr is isopropoxo.", "surface": "hydroxylated β-Ga₂O₃(010), with 5.8 terminal OH and 5.8 bridging OH per nm²", "molecules": ["Ti(OiPr)₄, tetraisopropoxotitanium (TTIP)", "iPrOH, isopropanol"], "series": [{"series": "on several surfaces: Ti(OiPr)₄ binds at X–H and loses OiPr as iPrOH", "what_changes": "the surface", "here": "hydroxylated β-Ga₂O₃(010), with 5.8 terminal OH and 5.8 bridging OH per nm²"}, {"series": "on hydroxylated β-Ga₂O₃(010), with 5.8 terminal OH and 5.8 bridging OH per nm²: TiL₄ binds at O–H and loses L as HL", "what_changes": "the ligand L", "here": "OiPr"}], "method": {"slab": "The slab was cut from the bulk crystal, with 6 planes, of which the lowest 2 are held. Water was split on it, at places that were sought with the learned potential PET-MAD and ranked in r²SCAN+rVV10. Its back has the same ending, which is held too. The cell has r²SCAN+rVV10's own lattice constants. For this record DFT relaxed all but the 64 held atoms of the slab's 168 (Ga₄₈H₃₂O₈₈), in a periodic cell of 11.59 by 12.21 Å at 104° (1.37 nm²) that is 30 Å high.", "dft": "Plane-wave PAW DFT in our DFT code, with a cutoff of 540 eV (around which the plane waves fade out), the Γ point alone, Gaussian smearing of 0.01 eV and a dipole correction. Each gas is one molecule in a box, at the same cutoff. Structures were converged on r²SCAN+rVV10's own forces, to 0.03 eV/Å unless a doubt says otherwise, by our optimiser, in which a learned potential only chooses the next point. Each energy is then a single point with a search for lower electronic states, magnetic ones included. The values in HSE06-D3(BJ), rev-vdW-DF2, RPBE and ωB97M-V are such single points on r²SCAN+rVV10's structures, and not those methods' own minima or saddles. RPBE has no dispersion term, so can put a state that dispersion binds, as it does a large adsorbed molecule, far too high.", "search": "Paths were searched with the potential PET-MAD (PET-MAD-S 1.6, learned from r²SCAN without spin), with D3(BJ) added. From 32 choices of reacting atoms it relaxed 331 poses with the bonds half made, tried to climb from 34 of them to saddles, and drove the bonds from 20 other starts, and found 38 paths, repeats included. The choices were of these sorts: at an OH bonded to one Ga, with that group's own hydrogen; at an OH bonded to one Ga, with the proton of a neighbour, an OH bonded to one Ga; at an OH bonded to one Ga, with the proton of a neighbour, an OH bonded to two Ga; at an OH bonded to two Ga, with that group's own hydrogen, from a start that also touches an OH bonded to one Ga; at an OH bonded to one Ga, with that group's own hydrogen, from a start that also touches an OH bonded to two Ga. A second learned potential made 192 further searches for saddles and relaxed 200 poses of the adsorbed gas. 10 of the lowest paths were then tried in DFT. The record gives one that runs downhill from the gas if there is one, and otherwise the lowest, preferring those without side reactions. Each saddle has a negative curvature in DFT, and was followed down on both sides. A lower path, or another reaction altogether, may exist. Any barrier between the gas and the path's start wasn't searched for in DFT.", "zero_point_terms": "They are harmonic, from the vibrations of 14 atoms at and around the reacting bonds, with all the others held. Each is for r²SCAN+rVV10's own states, and needn't suit a method whose value is between others. None is given for a value whose free molecule isn't wholly among those atoms.", "warnings": "The optimiser's points go through the program's interface for dynamics, which can warn of a trajectory's energy whenever the search jumps to an unrelated structure. A real change of electronic state at a given structure shows against its single point, and is then listed as a doubt."}, "known_errors": ["This sort of step missed our check against measurements. Against 4 measured apparent activation energies, of silanes with silica's OH and of water with Al–CH₃, with zero-point terms added, r²SCAN+rVV10 was off by 0.27 eV on average (31% of their mean size), and too low in 2. On the same structures the error was 0.26 eV (30%) in HSE06-D3(BJ), 0.28 eV (33%) in rev-vdW-DF2, 0.48 eV (56%) in RPBE. Of 5 differences over 0.3 eV between those cases, r²SCAN+rVV10 had the right sign in 3, and was off by 0.45 eV (55%) on average. One reference was measured in supercritical CO₂, and one is our slope through two measured rates. No barrier of a metal precursor, or on a nitride, was checked. As a rough test of energies, one molecule's ligand exchanges in r²SCAN+rVV10 released this share of a whole cycle's measured heat, which includes the film's condensation: 72% for Al₂O₃.", "In 97 random steps of this kind, searched with one potential, a second search with twice the tries found a path more than 0.1 eV lower, or one with no barrier, in 16, where barriers averaged 0.9 eV. Three slower ones hadn't ended, and neither search can find a mechanism that wasn't among its routes.", "On our structures, mostly of non-metals, VASP's single points repeated 133 of r²SCAN+rVV10's barriers to 0.008 eV on average (1% of their mean size), and 159 reaction energies to 0.012 eV (1%). A finer k-mesh moved such values by under 0.01 eV on average (under 1%), and by 0.17 eV at most.", "Energies are electronic ones, extrapolated to no smearing, with no zero-point, thermal or entropy terms and no spin–orbit coupling. They hold for this slab and coverage, and the slab's size wasn't varied for this case."], "doubts": ["Some of these results are doubtful; see the notes after them."], "reacting_bonds": {"site_and_mechanism": "at an OH bonded to one Ga, with the proton of a neighbour, an OH bonded to two Ga", "bonds_to_form": ["H145–O173", "Ti169–O160"], "bonds_to_break": ["O134–H145"], "bonds_free_to_break_or_stay": ["Ti169–O173"]}, "outcome": "One saddle was found on the path. The path's largest rise is from the path's end to the products apart.", "values": [{"quantity": "barrier", "definition": "The energy of the saddle less that of the path's start.", "eV": {"r²SCAN+rVV10": 0.08, "HSE06-D3(BJ)": 0.11, "rev-vdW-DF2": 0.07, "RPBE": 0.11, "ωB97M-V": 0.13}, "agreement": "The slab's 4 methods with dispersion span 0.06 eV.", "zero_point_term_to_add_eV": {"r²SCAN+rVV10": -0.1}}, {"quantity": "saddle's energy from the gas", "definition": "The energy of the saddle less that of the reactants apart. It's negative where the saddle lies below the gas's level.", "eV": {"r²SCAN+rVV10": -1.87, "HSE06-D3(BJ)": -1.59, "rev-vdW-DF2": -1.34, "RPBE": 1.53, "ωB97M-V": -1.82}, "agreement": "The slab's 4 methods with dispersion agree on the sign, and span 0.53 eV, or 28% of r²SCAN+rVV10's value. RPBE, without dispersion, has the opposite sign to r²SCAN+rVV10."}, {"quantity": "reverse barrier", "definition": "The energy of the saddle less that of the path's end.", "eV": {"r²SCAN+rVV10": 0.1, "HSE06-D3(BJ)": 0.12, "rev-vdW-DF2": 0.12, "RPBE": 0.26, "ωB97M-V": 0.17}, "agreement": "The slab's 4 methods with dispersion span 0.07 eV.", "zero_point_term_to_add_eV": {"r²SCAN+rVV10": -0.12}}, {"quantity": "largest rise", "definition": "Each method's own largest rise from one state to a later one, between the reactants and the products, among the states that it calculated. In r²SCAN+rVV10 it's from the path's end to the products apart.", "eV": {"r²SCAN+rVV10": 0.9, "HSE06-D3(BJ)": 0.66, "rev-vdW-DF2": 0.66, "RPBE": 1.53, "ωB97M-V": 0.9}, "agreement": "The slab's 4 methods with dispersion span 0.24 eV, or 27% of r²SCAN+rVV10's value."}, {"quantity": "adsorption energy", "definition": "The energy of the path's start less that of the reactants apart. It's negative where the gas binds, before it reacts. Only places near the reacting sites were searched.", "eV": {"r²SCAN+rVV10": -1.95, "HSE06-D3(BJ)": -1.69, "rev-vdW-DF2": -1.41, "RPBE": 1.42, "ωB97M-V": -1.95}, "agreement": "The slab's 4 methods with dispersion agree on the sign, and span 0.54 eV, or 28% of r²SCAN+rVV10's value. RPBE, without dispersion, has the opposite sign to r²SCAN+rVV10."}, {"quantity": "reaction energy", "definition": "The energy of the products apart less that of the reactants apart. It's negative where the step releases energy. The surface after was relaxed from this path's end, and may not be in its lowest form.", "eV": {"r²SCAN+rVV10": -1.07, "HSE06-D3(BJ)": -1.05, "rev-vdW-DF2": -0.8, "RPBE": 0.55, "ωB97M-V": -1.09}, "agreement": "The slab's 4 methods with dispersion agree on the sign, and span 0.29 eV, or 27% of r²SCAN+rVV10's value. RPBE, without dispersion, has the opposite sign to r²SCAN+rVV10."}, {"quantity": "reaction energy to the lowest product found", "definition": "The same equation's energy, to the lowest product of a separate search over sites and conformers, which a learned potential proposed and DFT relaxed. No path to that product was calculated. This case's series take this value. Its route or site, before it relaxed: at an OH bonded to two Ga, with that group's own hydrogen, from a start that also touches an OH bonded to one Ga. In it O135 is bonded to Ga109, Ga127 and Ti169; O153 is bonded to H167, Ga125 and Ti169; Ti169 is bonded to O173, O206, O135, O195, O153 and O155. It's the lower of the two in r²SCAN+rVV10, but in RPBE the product of the plain reaction energy lies lower.", "eV": {"r²SCAN+rVV10": -1.95, "HSE06-D3(BJ)": -1.86, "rev-vdW-DF2": -1.45, "RPBE": 0.6, "ωB97M-V": -2.08}, "agreement": "The slab's 4 methods with dispersion agree on the sign, and span 0.63 eV, or 32% of r²SCAN+rVV10's value. RPBE, without dispersion, has the opposite sign to r²SCAN+rVV10."}, {"quantity": "reaction energy before anything leaves", "definition": "The energy of the path's end less that of the reactants apart.", "eV": {"r²SCAN+rVV10": -1.97, "HSE06-D3(BJ)": -1.71, "rev-vdW-DF2": -1.46, "RPBE": 1.27, "ωB97M-V": -1.99}, "agreement": "The slab's 4 methods with dispersion agree on the sign, and span 0.53 eV, or 27% of r²SCAN+rVV10's value. RPBE, without dispersion, has the opposite sign to r²SCAN+rVV10."}, {"quantity": "desorption energy of what leaves", "definition": "The energy of the products apart less that of the path's end. It includes the surface's relaxation afterwards, and no barrier to it was searched for.", "eV": {"r²SCAN+rVV10": 0.9, "HSE06-D3(BJ)": 0.66, "rev-vdW-DF2": 0.66, "RPBE": -0.71, "ωB97M-V": 0.9}, "agreement": "The slab's 4 methods with dispersion agree on the sign, and span 0.24 eV, or 27% of r²SCAN+rVV10's value. RPBE, without dispersion, has the opposite sign to r²SCAN+rVV10."}], "rate_constants": {"about": "log₁₀ of rates in s⁻¹ over one saddle at one site, by harmonic transition-state theory. Each takes its method's energies, and r²SCAN+rVV10's quantum vibrations of the atoms that the zero-point terms cover, with those under 50 cm⁻¹ raised to that. The spread is that of the methods with dispersion. It isn't the whole error, since tunnelling, other paths, anharmonic motion and the other atoms' entropy are left out. None is given where a barrier is too low for the theory, or from a molecule that the method binds by under 3kT. They haven't been checked against measurements, and aren't rates of growth or etching.", "tables": [{"of": "Backwards from the path's end over the saddle. The molecule can desorb instead, so this doesn't rank gases by how readily they react.", "rates": [{"celsius": 100, "log10_per_second": {"r²SCAN+rVV10": null, "HSE06-D3(BJ)": null, "rev-vdW-DF2": null, "RPBE": null, "ωB97M-V": 12.0}}]}]}, "notes": ["The first path began above the adsorbed complex, and had its top at -1.79 eV from the reactants apart in r²SCAN+rVV10. So the potential also drove the step's bonds from that complex, and DFT tried the lowest of those paths. This record gives the second path. The first's last energy is -0.49 eV."], "states": {"about": "All of these are r²SCAN+rVV10's, unless a key names another method. An atom's number is its place in the cell, and a bonded neighbour is any atom within about 1.3 times the sum of the covalent radii, which at a saddle can be a mere contact. Energies count from the surface before the step, with any arriving gas far away. An imaginary wavenumber is from DFT's curvature along a direction that the optimiser's model gave, so its size is a lower limit. Stiff vibrations are the harmonic ones above 1300 cm⁻¹, of the atoms around the reacting bonds alone. A slab's gap and edges are those of the whole thin slab at its k-points, surface states and underside included, so they aren't the material's own. Where a molecule has no bound empty level, its LUMO is a state of its box. The dipole is the whole cell's, and is positive where its positive end is on top.", "in_order": [{"state": "the surface before the step", "is": "a minimum", "lengths_Å": {"O134–H145": 0.98}, "stiff_vibrations_per_cm": [3547, 3765], "bonded_neighbours_Å": {"O134": "H145 0.98, Ga141 1.87, Ga124 1.96", "H145": "O134 0.98", "O160": "H165 0.97, Ga144 1.80"}, "bader_charges_e": {"O134": -1.3, "H145": 0.62, "O160": -1.25}, "gap_eV": {"r²SCAN+rVV10": 3.46, "HSE06-D3(BJ)": 4.69}, "band_edges_from_the_vacuum_eV": {"r²SCAN+rVV10": {"highest_filled": -6.92, "lowest_empty": -3.46}, "HSE06-D3(BJ)": {"highest_filled": -7.78, "lowest_empty": -3.09}}, "dipole_e_Å": -0.04}, {"state": "the arriving gas", "is": "a molecule of TiC₁₂H₂₈O₄", "lengths_Å": {"Ti169–O173": 1.8}, "stiff_vibrations_per_cm": [1303, 1345, 2964], "bonded_neighbours_Å": {"Ti169": "O173 1.80, O184 1.80, O195 1.81, O206 1.81", "O173": "C171 1.41, Ti169 1.80"}, "bader_charges_e": {"Ti169": 2.26, "O173": -1.18}, "homo_lumo_gap_eV": {"r²SCAN+rVV10": 4.69, "HSE06-D3(BJ)": 5.96}}, {"state": "the path's start", "is": "a minimum", "energy_eV": -1.95, "lengths_Å": {"H145–O173": 1.67, "Ti169–O160": 2.2, "O134–H145": 1.01, "Ti169–O173": 2.05}, "stiff_vibrations_per_cm": [1362, 2854, 2877, 3659], "bonded_neighbours_Å": {"O134": "H145 1.01, Ga141 1.86, Ga124 1.96", "H145": "O134 1.01", "O160": "H165 0.97, Ga144 1.83, Ti169 2.20", "Ti169": "O184 1.80, O195 1.81, O206 1.97, O173 2.05, O157 2.14, O160 2.20", "O173": "C171 1.42, Ti169 2.05"}, "bader_charges_e": {"O134": -1.32, "H145": 0.63, "O160": -1.27, "Ti169": 2.33, "O173": -1.2, "sum over the atoms from the gas": 0.01}, "gap_eV": {"r²SCAN+rVV10": 2.53, "HSE06-D3(BJ)": 3.62}, "dipole_e_Å": -0.16, "other_bonds_since_the_reactants": "O157–Ti169 formed"}, {"state": "the saddle", "is": "a saddle", "energy_eV": -1.87, "lengths_Å": {"H145–O173": 1.25, "Ti169–O160": 2.18, "O134–H145": 1.21, "Ti169–O173": 2.16}, "angles_deg": {"O134–H145–O173": 169, "Ti169–O173–H145": 110, "O173–Ti169–O160": 75}, "imaginary_wavenumber_per_cm": 698, "stiff_vibrations_per_cm": [1342, 1373, 1616, 2905, 3639], "bonded_neighbours_Å": {"O134": "H145 1.21, Ga141 1.83, Ga124 1.92", "H145": "O134 1.21, O173 1.25", "O160": "H165 0.97, Ga144 1.84, Ti169 2.18", "Ti169": "O184 1.79, O195 1.81, O206 1.92, O157 2.12, O173 2.16, O160 2.18", "O173": "H145 1.25, C171 1.44, Ti169 2.16"}, "bader_charges_e": {"O134": -1.32, "H145": 0.62, "O160": -1.27, "Ti169": 2.33, "O173": -1.2}, "gap_eV": {"r²SCAN+rVV10": 2.82, "HSE06-D3(BJ)": 3.91}, "dipole_e_Å": 0.0, "other_bonds_since_the_reactants": "O157–Ti169 formed"}, {"state": "the path's end", "is": "a minimum", "energy_eV": -1.97, "lengths_Å": {"H145–O173": 1.02, "Ti169–O160": 2.17, "O134–H145": 1.62, "Ti169–O173": 2.28}, "stiff_vibrations_per_cm": [1362, 1523, 2712, 2952, 3601], "bonded_neighbours_Å": {"O134": "Ga141 1.80, Ga124 1.88", "H145": "O173 1.02", "O160": "H165 0.97, Ga144 1.85, Ti169 2.17", "Ti169": "O184 1.79, O195 1.82, O206 1.88, O157 2.11, O160 2.17, O173 2.28", "O173": "H145 1.02, C171 1.45, Ti169 2.28"}, "bader_charges_e": {"O134": -1.32, "H145": 0.63, "O160": -1.28, "Ti169": 2.32, "O173": -1.2}, "gap_eV": {"r²SCAN+rVV10": 3.11, "HSE06-D3(BJ)": 4.21}, "dipole_e_Å": 0.16, "other_bonds_since_the_reactants": "O157–Ti169 formed"}, {"state": "the surface after the step", "is": "a minimum", "lengths_Å": {"Ti169–O160": 1.86}, "stiff_vibrations_per_cm": [3379], "bonded_neighbours_Å": {"O134": "H165 0.99, Ga141 1.88, Ga124 2.00", "O160": "Ga144 1.81, Ti169 1.86", "Ti169": "O184 1.81, O195 1.81, O160 1.86, O206 1.88, O157 2.30"}, "bader_charges_e": {"O134": -1.29, "O160": -1.25, "Ti169": 2.29}, "gap_eV": {"r²SCAN+rVV10": 2.76, "HSE06-D3(BJ)": 3.87}, "band_edges_from_the_vacuum_eV": {"r²SCAN+rVV10": {"highest_filled": -6.38, "lowest_empty": -3.62}, "HSE06-D3(BJ)": {"highest_filled": -7.15, "lowest_empty": -3.28}}, "dipole_e_Å": -0.17, "other_bonds_since_the_reactants": "O134–H165 and O157–Ti169 formed, and O160–H165 parted"}, {"state": "the leaving gas", "is": "a molecule of C₃H₈O", "lengths_Å": {"H145–O173": 0.96}, "stiff_vibrations_per_cm": [1339, 1391, 2949, 3812], "bonded_neighbours_Å": {"H145": "O173 0.96", "O173": "H145 0.96, C171 1.43"}, "bader_charges_e": {"H145": 0.55, "O173": -1.11}, "homo_lumo_gap_eV": {"r²SCAN+rVV10": 6.3, "HSE06-D3(BJ)": 6.88}}]}, "structures": {"about": "Positions in Å of the reacting groups and the atoms that hold them, with the vacuum along +z. The slab is periodic in its plane, so two bonded atoms may be printed a cell apart. The minima and saddles are r²SCAN+rVV10's.", "the path's start": "Ga124 7.20 1.90 14.25; O134 5.84 2.06 15.65; Ga141 4.25 1.11 15.74; Ga144 7.31 -1.09 15.70; H145 6.12 2.14 16.62; O157 4.31 0.26 17.33; O160 7.33 -0.10 17.24; H165 7.53 0.83 17.05; Ti169 5.82 0.06 18.84; C170 7.07 2.97 20.35; C171 7.21 2.79 18.84; C172 7.21 4.16 18.18; O173 6.18 2.00 18.28; H174 6.18 3.55 20.58; H175 7.01 2.00 20.85; H176 7.94 3.51 20.74; H177 8.18 2.31 18.64; H178 6.30 4.72 18.44; H179 7.19 4.07 17.08; H180 8.07 4.76 18.47; C181 2.25 0.10 20.79; C182 3.24 1.05 20.13; C183 3.41 2.34 20.92; O184 4.49 0.40 20.00; H185 1.27 0.57 20.89; H186 2.60 -0.18 21.79; H187 2.14 -0.81 20.20; H188 2.86 1.31 19.13; H189 2.45 2.83 21.07; H190 4.07 3.02 20.38; H191 3.85 2.13 21.90; C192 9.51 0.04 20.52; C193 8.39 -0.90 20.11; C194 8.21 -2.05 21.09; O195 7.19 -0.18 20.00; H196 10.46 -0.50 20.57; H197 9.62 0.86 19.82; H198 9.29 0.46 21.51; H199 8.62 -1.34 19.12; H200 7.44 -2.72 20.74; H201 7.93 -1.65 22.07; H202 9.15 -2.61 21.20; C203 4.47 -3.98 18.20; C204 4.49 -2.61 18.87; C205 4.54 -2.79 20.38; O206 5.59 -1.85 18.38; H207 5.33 -4.58 18.51; H208 4.54 -3.89 17.11; H209 3.56 -4.52 18.45; H210 3.56 -2.09 18.60; H211 3.62 -3.28 20.73; H212 4.64 -1.84 20.89; H213 5.38 -3.43 20.66", "the saddle": "Ga124 7.15 1.91 14.30; O134 5.87 2.06 15.73; Ga141 4.30 1.14 15.72; Ga144 7.31 -1.11 15.70; H145 6.10 2.13 16.91; O157 4.32 0.21 17.29; O160 7.30 -0.11 17.24; H165 7.52 0.81 17.00; Ti169 5.80 0.03 18.80; C170 7.01 3.02 20.23; C171 7.18 2.86 18.73; C172 7.19 4.23 18.07; O173 6.14 2.06 18.16; H174 6.12 3.62 20.45; H175 6.92 2.06 20.73; H176 7.88 3.55 20.64; H177 8.14 2.36 18.54; H178 6.31 4.80 18.35; H179 7.16 4.14 16.98; H180 8.07 4.81 18.35; C181 2.25 0.17 20.74; C182 3.23 1.12 20.07; C183 3.40 2.42 20.83; O184 4.49 0.47 19.95; H185 1.27 0.65 20.82; H186 2.60 -0.08 21.74; H187 2.15 -0.74 20.16; H188 2.87 1.35 19.05; H189 2.43 2.90 20.97; H190 4.03 3.11 20.27; H191 3.85 2.24 21.80; C192 9.49 0.13 20.54; C193 8.38 -0.82 20.13; C194 8.16 -1.93 21.15; O195 7.18 -0.10 19.97; H196 10.44 -0.40 20.62; H197 9.61 0.93 19.81; H198 9.26 0.58 21.51; H199 8.63 -1.30 19.17; H200 7.41 -2.62 20.80; H201 7.82 -1.49 22.10; H202 9.09 -2.47 21.33; C203 4.48 -3.99 18.26; C204 4.46 -2.62 18.93; C205 4.48 -2.78 20.44; O206 5.59 -1.85 18.48; H207 5.35 -4.57 18.59; H208 4.56 -3.89 17.17; H209 3.57 -4.53 18.49; H210 3.54 -2.10 18.62; H211 3.55 -3.26 20.77; H212 4.56 -1.81 20.94; H213 5.32 -3.41 20.74", "the path's end": "Ga124 7.12 1.92 14.31; O134 5.89 2.09 15.71; Ga141 4.35 1.16 15.71; Ga144 7.29 -1.11 15.69; H145 6.09 2.21 17.31; O157 4.35 0.24 17.30; O160 7.23 -0.07 17.22; H165 7.38 0.84 16.92; Ti169 5.77 -0.08 18.82; C170 7.12 2.98 20.35; C171 7.22 2.90 18.85; C172 7.19 4.27 18.21; O173 6.10 2.12 18.33; H174 6.25 3.58 20.64; H175 7.03 1.99 20.80; H176 8.01 3.46 20.75; H177 8.14 2.37 18.57; H178 6.30 4.83 18.52; H179 7.14 4.20 17.12; H180 8.07 4.85 18.49; C181 2.22 0.16 20.73; C182 3.25 1.09 20.09; C183 3.46 2.36 20.88; O184 4.48 0.39 19.97; H185 1.26 0.67 20.80; H186 2.54 -0.12 21.73; H187 2.09 -0.74 20.13; H188 2.91 1.35 19.08; H189 2.51 2.88 21.02; H190 4.14 3.03 20.36; H191 3.88 2.13 21.87; C192 9.50 -0.03 20.52; C193 8.38 -0.93 20.05; C194 8.16 -2.12 20.97; O195 7.18 -0.19 19.96; H196 10.45 -0.58 20.55; H197 9.63 0.82 19.84; H198 9.28 0.35 21.52; H199 8.62 -1.33 19.05; H200 7.36 -2.75 20.59; H201 7.89 -1.77 21.97; H202 9.08 -2.71 21.05; C203 4.47 -4.07 18.24; C204 4.40 -2.71 18.92; C205 4.36 -2.87 20.43; O206 5.53 -1.92 18.52; H207 5.34 -4.63 18.59; H208 4.58 -3.96 17.16; H209 3.56 -4.63 18.44; H210 3.49 -2.19 18.58; H211 3.43 -3.37 20.72; H212 4.39 -1.90 20.92; H213 5.20 -3.47 20.77"}, "notes_on_the_results": {"doubts": ["By the surface after the step, O160–H165 parted too. The equation doesn't show that, and the energies include it.", "In the saddle the molecule comes within 2.7 Å of its periodic image, so the values are those of a crowded layer.", "This path's product lies 0.9 eV above the lowest that was found in r²SCAN+rVV10, so the rise to it is this path's alone, and the step's may be far lower."]}, "run_times": ["search for the step's paths with the learned potential PET-MAD and D3(BJ) (213 atoms): 15,870 s on 16 vCPUs (AMD EPYC).", "first guesses at the step's saddles with the learned potential PET-MAD and D3(BJ) (213 atoms): 1,309 s on 16 vCPUs (AMD EPYC).", "searches for saddles and their ends with a learned potential, and not DFT, 3 runs (213 atoms): 30 to 389 s each on one shared H100.", "turning groups about their bonds, with no energies: 6 s on 4 vCPUs (AMD EPYC).", "relaxations with a learned potential, and not DFT, 2 runs (201 to 213 atoms): 55 to 70 s each on one shared H100.", "checks of the proposed structures with the learned potential PET-MAD and D3(BJ), 2 runs (213 atoms): 137 to 1,243 s each on 8 vCPUs (AMD EPYC).", "r²SCAN+rVV10 relaxation in our DFT code, with the learned potential PET-MAD choosing the steps, 11 runs (168 to 213 atoms): 45 to 394 s each on 16 vCPUs (AMD EPYC, Intel Xeon, Intel Xeon 6975P-C).", "r²SCAN+rVV10 single point in our DFT code, with a search for lower electronic states, 17 runs (168 to 213 atoms): 86 to 373 s each on 16 vCPUs (AMD EPYC, Intel Xeon, Intel Xeon 6975P-C).", "r²SCAN+rVV10 relaxation of a molecule in our DFT code, with the learned potential PET-MAD choosing the steps (45 atoms): 53 s on 16 vCPUs (AMD EPYC).", "r²SCAN+rVV10 single point of a molecule in our DFT code, with a search for lower electronic states (45 atoms): 74 s on 16 vCPUs (AMD EPYC).", "r²SCAN+rVV10 search for saddles and their ends in our DFT code, with the learned potential PET-MAD choosing the steps, 2 runs (213 atoms): 361 to 2,563 s each on 16 vCPUs (AMD EPYC, Intel Xeon).", "search for the lowest product with the learned potential PET-MAD and D3(BJ) (213 atoms): 1,607 s on 16 vCPUs (AMD EPYC).", "relaxations with the learned potential PET-MAD and D3(BJ) (201 atoms): 417 s on 16 vCPUs (Intel Xeon).", "r²SCAN+rVV10 relaxation of a molecule in our DFT code, with the learned potential PET-MAD choosing the steps, 3 runs (12 atoms): 27 to 38 s each on 8 vCPUs (AMD EPYC, AMD EPYC 9755).", "r²SCAN+rVV10 single point of a molecule in our DFT code, with a search for lower electronic states, 3 runs (12 atoms): 29 to 38 s each on 8 vCPUs (AMD EPYC, AMD EPYC 9755).", "rev-vdW-DF2 single point in our DFT code, with a search for lower electronic states, 2 runs (168 to 201 atoms): 69 to 125 s each on 16 vCPUs (AMD EPYC, Intel Xeon).", "RPBE single point in our DFT code, with a search for lower electronic states, 2 runs (168 to 201 atoms): 55 to 153 s each on 16 vCPUs (AMD EPYC, Intel Xeon).", "HSE06-D3(BJ) single point in our DFT code, with a search for lower electronic states (201 atoms): 26 s on one H100.", "ωB97M-V single point in our DFT code, with a search for lower electronic states (201 atoms): 51 s on one H100.", "rev-vdW-DF2 single point of a molecule in our DFT code, with a search for lower electronic states (45 atoms): 37 s on 16 vCPUs (AMD EPYC).", "RPBE single point of a molecule in our DFT code, with a search for lower electronic states (45 atoms): 30 s on 16 vCPUs (AMD EPYC).", "HSE06-D3(BJ) single point of a molecule in our DFT code, with a search for lower electronic states (45 atoms): 26 s on one H200.", "ωB97M-V single point of a molecule in our DFT code, with a search for lower electronic states (45 atoms): 27 s on one H200.", "rev-vdW-DF2 single point of a molecule in our DFT code, with a search for lower electronic states, 2 runs (12 atoms): 30 to 33 s each on 8 vCPUs (AMD EPYC 9755, Intel Xeon).", "RPBE single point of a molecule in our DFT code, with a search for lower electronic states, 2 runs (12 atoms): 10 to 16 s each on 8 vCPUs (AMD EPYC).", "HSE06-D3(BJ) single point of a molecule in our DFT code, with a search for lower electronic states, 2 runs (12 atoms): 21 to 30 s each on 8 vCPUs (AMD EPYC).", "ωB97M-V single point of a molecule in our DFT code, with a search for lower electronic states, 2 runs (12 atoms): 53 to 76 s each on 8 vCPUs (AMD EPYC).", "HSE06-D3(BJ) single point in our DFT code, with a search for lower electronic states (168 atoms): 19 s on one H200.", "ωB97M-V single point in our DFT code, with a search for lower electronic states (168 atoms): 32 s on one H200.", "rev-vdW-DF2 single points on 4 structures in our DFT code, with a search for lower electronic states, 2 runs (213 atoms): 277 to 346 s each on 16 vCPUs (AMD EPYC, Intel Xeon 6975P-C).", "RPBE single points on 4 structures in our DFT code, with a search for lower electronic states, 2 runs (213 atoms): 243 to 254 s each on 16 vCPUs (AMD EPYC, Intel Xeon).", "HSE06-D3(BJ) single points on 4 structures in our DFT code, with a search for lower electronic states, 2 runs (213 atoms): 68 to 83 s each on one H100.", "ωB97M-V single points on 4 structures in our DFT code, with a search for lower electronic states, 2 runs (213 atoms): 157 to 168 s each on one H100.", "r²SCAN+rVV10 force constants by finite differences in our DFT code, 12 runs (45 to 213 atoms): 291 to 1,504 s each on 16 vCPUs (AMD EPYC, Intel Xeon, Intel Xeon 6975P-C).", "r²SCAN+rVV10 force constants by finite differences in our DFT code, 2 runs (12 atoms): 71 to 100 s each on 8 vCPUs (AMD EPYC).", "search for paths from the adsorbed complex with the learned potential PET-MAD and D3(BJ) (213 atoms): 2,898 s on 8 vCPUs (AMD EPYC).", "r²SCAN+rVV10 search for a saddle in our DFT code, with the learned potential PET-MAD choosing the steps, 2 runs (213 atoms): 152 to 177 s each on 16 vCPUs (AMD EPYC)."]}